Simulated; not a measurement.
{"step": "CHCH2OH* → CCH2OH* + H*", "face": "Ru(0001)", "about": "Part of a network of reactions for the thermal atomic layer deposition of Ru on itself. The slab was cut from the crystal at rev-vdW-DF2's lattice (a = 2.711, c = 4.276 Å), and is 6.4 Å thick, with its lowest 50% of atoms held. In rev-vdW-DF2's tests of this slab with Cl, CO and an adatom, a finer k-mesh than the energies' moved an energy of adsorption by up to 0.01 eV (0.5%), a wider cell (where the site was the same) by 0.01 eV (0.6%), and more held layers by 0.07 eV (3.3%), where the percentages are of those energies' mean size.", "method": "Plane-wave PAW DFT in our DFT code. rev-vdW-DF2 made the structures and vibrations, from starts that learned potentials proposed, and r²SCAN+rVV10, optB88-vdW and RPBE are single points on those structures. optB88-vdW is close kin to rev-vdW-DF2, so their agreement shows little, and RPBE has no dispersion, so it binds large fragments too weakly. A star marks what is adsorbed. Each fragment is alone in its cell on a clean face, where a film that grows is crowded and rough. Energies are electronic, with no zero-point energy unless they say so. The slab is Ru64, with its lowest 32 atoms held, in a cell of 1.02 nm² by 25 Å, with a dipole correction. Its k-mesh is 2×2 shifted for structures and 3×3 shifted for energies, which are extrapolated from a Gaussian smearing of 0.2 eV. Each energy had a search for lower electronic states. rev-vdW-DF2's also tested for a magnet, and the other methods have spin only where it found one. Wavenumbers are with the slab held still, so by the reduced mass the stretch of a bond to one of its atoms is too low, by up to about half where that atom is much the lighter. Reactants and products are each at their lowest found, and apart, from runs that aren't among those timed here. Atoms count as bonded within 1.22 times the sum of their covalent radii plus 0.1 Å, and hollows of different stacking aren't told apart.", "search": "The learned potential PET-MAD began 18 scans and 40 guesses with the bonds half made, and refined the lowest, which it also tried at 24 other places. Another learned potential climbed from 32 copies of the lowest tops. DFT tried 3 of the lowest paths, and a lower one may exist. Moves between sites and conformers are taken to be faster than the step. One calculator jumped between all these structures, which is the likely cause of any warning on its trajectory's energy.", "known_errors": ["Against 15 barriers of small molecules on Ru, Rh, Ir and NiAl, derived from measurements (three are those of functionals that match molecular beams, one of them RPBE), the mean absolute error was 0.41 eV (46% of the mean size) in rev-vdW-DF2, 0.50 (55%) in r²SCAN+rVV10, 0.35 (39%) in optB88-vdW and 0.16 (18%) in RPBE. On average rev-vdW-DF2 put the 7 from the gas 0.56 eV (77%) too low, the 5 splittings on the surface 0.29 eV (31%) too low and the 3 recombinations 0.28 eV (22%) too high. In rev-vdW-DF2, 29 differences between them of over 0.2 eV (0.87 on average) were 58% off, and 86% had the right sign. So rev-vdW-DF2 missed our pass mark (0.2 eV and 25%, with differences under 50% off and 85% right in sign). RPBE met it. Trends between faces are barely tested. No measured case had a halogen, a precursor or a large ligand, or was on Mo or a silicide.", "A random 162 steps were searched again on PET-MAD alone, about three times as hard and from another seed. In rev-vdW-DF2 its top was over 0.1 eV lower (about 14% of a typical barrier) in 24, and that much higher in 11. Only 10 of the lower ones were converged saddles that lead to the products, and those were at most 0.5 eV lower.", "As a test of the program alone, VASP made r²SCAN+rVV10 single points on the same structures for 1099 steps of smaller fragments without spin. Its barriers differed from our DFT code's by a mean 0.004 eV (0.6% of their mean size), and by at most 0.03."], "outcome": "The top is a saddle that was converged on DFT's forces, with a negative curvature along its mode. DFT relaxations from its two sides gave the structures before and after it. Those could stop at 0.05 eV/Å, so either may be a shelf and no true minimum.", "top_above_the_reactants_eV": {"rev-vdW-DF2": 0.19, "r²SCAN+rVV10": 0.19, "optB88-vdW": 0.21, "RPBE": 0.11, "range": "0.10 eV, 57% of their mean size (0.02 eV without RPBE)"}, "reaction_energy_eV": {"rev-vdW-DF2": -0.48, "r²SCAN+rVV10": -0.55, "optB88-vdW": -0.44, "RPBE": -0.48, "range": "0.11 eV, 23% of their mean size (0.11 eV without RPBE)", "signs": "agree"}, "rates": {"about": "By transition-state theory, at kT/h over the highest in free energy of the top and the two sides, with no tunnelling, diffusion or count of equivalent paths. Where two fragments meet, a constant is per site, and is to be multiplied by both coverages. The adsorbate's atoms vibrate harmonically on a rigid slab, with imaginary modes and those under 50 cm⁻¹ raised to that, which understates the entropy of what is loosely bound.", "°C": [200, 300, 400], "forward": {"rev-vdW-DF2_zero_point_change_to_the_top_eV": -0.11, "rev-vdW-DF2_prefactor_over_the_top_at_300_°C_per_s": "1.7e+13", "log10_rate_constant_per_s": {"rev-vdW-DF2": [12.3, 12.5, 12.7], "r²SCAN+rVV10": [12.2, 12.5, 12.6], "optB88-vdW": [12.0, 12.3, 12.5], "RPBE": [13.0, 13.1, 13.1], "range": [1.0, 0.8, 0.6], "range_without_RPBE": [0.3, 0.2, 0.2]}}, "backward": {"rev-vdW-DF2_zero_point_change_to_the_top_eV": -0.03, "rev-vdW-DF2_prefactor_over_the_top_at_300_°C_per_s": "1.6e+13", "log10_rate_constant_per_s": {"rev-vdW-DF2": [6.3, 7.6, 8.5], "r²SCAN+rVV10": [5.5, 6.9, 7.9], "optB88-vdW": [6.5, 7.7, 8.6], "RPBE": [7.1, 8.2, 9.0], "range": [1.6, 1.3, 1.1], "range_without_RPBE": [1.0, 0.8, 0.7]}}}, "in_rev-vdW-DF2": {"apart": {"CHCH2OH*": "C to 3 Ru; H to 1 Ru; O to 1 Ru", "CCH2OH*": "C to 3 Ru; O to 1 Ru", "H*": "H to 3 Ru"}, "along_the_path": {"before": {"eV_against_the_top_on_the_structures_mesh": -0.2, "parting_C1–H2_Å": 1.16, "bonded": "C to 3 Ru; H to 1 Ru; O to 1 Ru"}, "top": {"eV_against_the_top_on_the_structures_mesh": 0.0, "parting_C1–H2_Å": 1.53, "bonded": "C to 3 Ru; H to 1 Ru"}, "after": {"eV_against_the_top_on_the_structures_mesh": -0.64, "parting_C1–H2_Å": 3.17, "bonded": "C to 3 Ru; H to 3 Ru"}}, "at_the_top": {"bonds_to_the_slab_Å": {"C1–Ru(s)": [2.04, 2.05, 2.08], "H2–Ru(s)": [1.68]}, "own_bonds_Å": {"C1–C3": 1.52, "C3–H4": 1.1, "C3–H5": 1.1, "C3–O6": 1.44, "O6–H7": 0.98}, "bader_charge_e": -0.47, "bader_charges_e": {"C1": -0.48, "H2": -0.05, "C3": 0.48, "H4": 0.05, "H5": 0.04, "O6": -1.03, "H7": 0.53}, "work_function_eV": {"clean": 5.3, "with_it": 4.93}, "d_band_centre_of_the_bonded_atoms_when_clean_eV": -1.46, "largest_move_of_a_slab_atom_Å": 0.1, "wavenumbers_cm-1": "706i 74 99 165 239 380 401 448 464 585 899 940 1017 1128 1276 1322 1412 1834 2909 2972 3488", "structure_Å": "C1 0.00 0.00 1.31; H2 -0.04 1.46 1.76; C3 -0.03 -0.60 2.70; H4 -1.01 -0.46 3.18; H5 0.75 -0.14 3.34; O6 0.17 -2.03 2.65; H7 1.12 -2.19 2.47; Ru(s) -1.45 -0.69 0.04; Ru(s) 1.43 -0.68 0.03; Ru(s) -0.01 1.69 0.09"}}, "run_times": ["a search for a fragment's poses with the learned potential PET-MAD (71 atoms): 426 s on 16 vCPUs (AMD EPYC).", "a search for a step's saddles with the learned potential PET-MAD (71 atoms): 751 s on 16 vCPUs (AMD EPYC).", "rev-vdW-DF2 search for a saddle and its ends in our DFT code, with the learned potential PET-MAD choosing the steps, 2 runs (71 atoms): 423 to 577 s each on 16 vCPUs (AMD EPYC).", "rev-vdW-DF2 relaxation of a slab in our DFT code (64 atoms): 29 s on 16 vCPUs (AMD EPYC).", "rev-vdW-DF2 single point on a slab in our DFT code, with a search for lower electronic states, 3 runs (64 to 71 atoms): 18 to 340 s each on 16 vCPUs (AMD EPYC).", "r²SCAN+rVV10 single point on a slab in our DFT code, with a search for lower electronic states, 2 runs (64 to 71 atoms): 115 to 213 s each on 16 vCPUs (AMD EPYC).", "optB88-vdW single point on a slab in our DFT code, with a search for lower electronic states, 2 runs (64 to 71 atoms): 35 to 65 s each on 16 vCPUs (AMD EPYC).", "RPBE single point on a slab in our DFT code, with a search for lower electronic states, 2 runs (64 to 71 atoms): 31 to 58 s each on 16 vCPUs (AMD EPYC).", "searches for saddles and their ends with a learned potential, and not DFT (71 atoms): 33 s on one shared H100.", "rev-vdW-DF2 force constants of an adsorbate by finite differences in our DFT code, 2 runs (71 atoms): 328 to 375 s each on 16 vCPUs (AMD EPYC)."]}